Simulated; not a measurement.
{"title": "Infrared bands before and after a step. Dissociative adsorption, on bare Ge(100), with buckled dimers (p(2×2)): Hf(NEtMe)₄ dissociates at its bond to NEtMe", "sort": "dissociative adsorption", "process": "Steps of this sort occur in chemical vapour and atomic layer deposition. These molecules and this surface are one of many combinations that were calculated for comparison, and need not be a working process.", "equation": "Hf(NEtMe)₄ → Hf(NEtMe)₃* + NEtMe*", "notation": "A star marks what is bound to the surface. NEtMe is ethylmethylamido.", "surface": "bare Ge(100), with buckled dimers (p(2×2))", "molecules": ["Hf(NEtMe)₄, tetrakis(ethylmethylamido)hafnium (TEMAH)"], "series": [{"series": "on several surfaces: Hf(NEtMe)₄ dissociates at its bond to NEtMe", "what_changes": "the surface", "here": "bare Ge(100), with buckled dimers (p(2×2))"}, {"series": "on bare Ge(100), with buckled dimers (p(2×2)): HfL₄ dissociates at its bond to L", "what_changes": "the ligand L", "here": "NEtMe"}], "method": {"structures": "The slab was cut from the bulk crystal, with 7 atomic layers and an H-capped back. The lowest 2 layers and their H are held. The cell has r²SCAN+rVV10's own lattice constants. The p(2×2) buckling stands in for the real face's closely related c(4×2). A learned potential (or in a few steps a rule) proposed the step's product, and r²SCAN+rVV10 in our DFT code relaxed it and the surface before the step. Lower forms may exist. The periodic cell is 11.31 by 11.31 Å at 90°, with about 10 Å of vacuum along z. For this record each method relaxed all but the 32 held atoms again, in that same cell, by our quasi-Newton optimiser on VASP's forces, to 0.015 eV/Å unless a doubt says otherwise.", "dft": "Plane-wave PAW DFT in VASP 6.6.1, with a cutoff of 520 eV, a 2×2 mesh of k-points shifted from Γ by 0.5 and 0.5 of a step, Gaussian smearing of 0.01 eV, a dipole correction, and no spin unless a note says so. The slab's Ge has no semicore shells, but for some or all of the atoms that move. A value is r²SCAN+rVV10's unless it names another method.", "vibrations": "Each method's force constants are from central differences of its forces, at ±0.03 Å, or ±0.015 Å for an H on C, N, O, F or another H. Only the atoms whose positions are listed move: the added and the reacting groups, some other groups whose bond to H the step stretches, shortens or turns, and some of the atoms that hold them. The others are held in place, and atoms that a translation of the slab relates share their constants.", "bands": "A band gathers nearby modes with one assignment, and gives their summed intensity and their mean wavenumber, weighted by the intensities of r²SCAN+rVV10's modes. Another method's modes, and those with every moving H replaced by D, are matched by overlap, and left out where that is poor. Modes under 300 cm⁻¹ aren't given, nor the slab's own, nor most that are dark because like groups move out of phase. A band's coupling is the kinetic energy that the held neighbours would have as free masses, as a share of its own. It's stated from 4%, where the band is less sure, and the band is left out from 8%, or from 30% for a ligand's own motion. Some that are given still lie among the slab's own phonons, and would mix with them.", "assignments": "Our code makes the assignments, by each bond's share of the potential energy and the bends' kinetic energies. Shares are rough for bends, and for bonds in a ring or a bridge, so a name with a share under half is unsure too. “On” lists a group's bonded neighbours, and a dash says nothing of a bond's order. Symmetric and antisymmetric compare a bridge's bonds to like atoms, and otherwise the like bonds of the atom that is named first. A skeletal bend changes the directions of the named atom's bonds to heavy atoms. Its share is scaled down above 1100 cm⁻¹, where such motion is mostly recoil. A force constant is the Cartesian one between the bond's two atoms, along the bond, and not a valence one.", "intensities": "An intensity is the usual double-harmonic one, per mole of cells, for only the named directions of the field. The normal one is from the slope of the whole cell's dipole, so it includes the slab's screening, and is that for a field in the vacuum. That slope is found from the forces in fields of ±0.1 V/Å. The in-plane one sums both directions, from PBEsol's Born charges by perturbation theory, with no dipole correction. These are rough on so few k-points, and what their sum misses zero by is taken off the slab's own heavy atoms. ", "anharmonicity": "“With anharmonicity” is an estimate for stretches of H, which takes each bond as a Morse oscillator whose exponent is from DFT's forces at ±0.06 Å, with one exponent for all of a carbon's H. It's rough for hydrogen-bonded groups."}, "known_errors": ["Against 31 measured bands of groups on semiconductors, r²SCAN+rVV10's wavenumbers (with anharmonicity for stretches of H, and otherwise harmonic) are a median 0.6% off, or 12 cm⁻¹, with 12 too high. 30 are within 6%, and the worst is 7% off. Of 23 differences of 20 cm⁻¹ or more between like bands, 23 have the right sign, and their median error is 30%. That passed our marks, which were a median of 2.5%, nine in ten within 6%, four signs in five, and differences to 50%.", "Intensities weren't checked on surfaces. In 21 measured bands of 8 small gases, r²SCAN+rVV10's are a median 18% off, and lie between 0.7 and 1.6 times the measured ones, which are themselves unsure by 10 to 20%.", "On 10 structures, letting one more shell of atoms move moved the bands above 1200 cm⁻¹ by a median of under 0.1% (at most 0.9%), and moved or split the lower ones by a median 0.7% (at most 7.4%). The former's intensities of over 10 km/mol changed by a median of under 1% (at most 87%).", "On 10 structures, a cutoff of 800 eV with finer grids (or on a metal a finer k-mesh and semicore shells) moved the bands above 1200 cm⁻¹ by a median 0.4% (at most 0.9%), and moved or split the lower ones by a median 0.2% (at most 2.1%). The former's intensities of over 10 km/mol changed by a median 3% (at most 25%).", "Wavenumbers are unscaled, and are for this one structure at rest, with its periodic images moving in phase. Overtones, Fermi resonances, line widths, temperature, other conformers and sites, and coupling to groups that are held are all left out."], "after_the_step": {"moving_atoms": "HfGe₅C₁₂H₃₂N₄", "modes_given": "115 of 162", "bands": [{"assignment": "antisymmetric C–H stretch of CH₃ on C", "at": "C74 C86 C98 C110", "modes": 7, "harmonic_per_cm": {"r²SCAN+rVV10": 3094, "rev-vdW-DF2": 3005, "PBEsol": 3021}, "range_per_cm": [3076, 3105], "by_field_per_cm": {"normal": 3086, "in_plane": 3095}, "with_anharmonicity_per_cm": 2965, "harmonic_with_D_per_cm": 2291, "normal_intensity_km_per_mol": {"r²SCAN+rVV10": 29, "rev-vdW-DF2": 26, "PBEsol": 11}, "in_plane_intensity_km_per_mol": {"PBEsol": 210}, "bond_Å": {"r²SCAN+rVV10": 1.093, "rev-vdW-DF2": 1.102, "PBEsol": 1.104}, "force_constant_eV_per_Å2": 29.7}, {"assignment": "C–H stretch of CH₃ on C", "at": "C98", "modes": 1, "harmonic_per_cm": {"r²SCAN+rVV10": 3068, "rev-vdW-DF2": 2981, "PBEsol": 2990}, "with_anharmonicity_per_cm": 2935, "harmonic_with_D_per_cm": 2263, "normal_intensity_km_per_mol": {"r²SCAN+rVV10": 8.6, "rev-vdW-DF2": 8.4, "PBEsol": 7.1}, "in_plane_intensity_km_per_mol": {"PBEsol": 3.7}, "bond_Å": {"r²SCAN+rVV10": 1.094, "rev-vdW-DF2": 1.103, "PBEsol": 1.105}, "force_constant_eV_per_Å2": 29.7}, {"assignment": "antisymmetric C–H stretch of CH₃ on N", "at": "C77 C89 C101 C113", "modes": 6, "harmonic_per_cm": {"r²SCAN+rVV10": 3054, "rev-vdW-DF2": 2963, "PBEsol": 2974}, "range_per_cm": [3042, 3109], "by_field_per_cm": {"normal": 3061, "in_plane": 3052}, "with_anharmonicity_per_cm": 2920, "harmonic_with_D_per_cm": 2260, "normal_intensity_km_per_mol": {"r²SCAN+rVV10": 22, "rev-vdW-DF2": 21, "PBEsol": 16}, "in_plane_intensity_km_per_mol": {"PBEsol": 69}, "bond_Å": {"r²SCAN+rVV10": 1.094, "rev-vdW-DF2": 1.103, "PBEsol": 1.106}, "force_constant_eV_per_Å2": 29.3}, {"assignment": "C–H stretch of CH₂ on C and N", "at": "C87", "modes": 1, "harmonic_per_cm": {"r²SCAN+rVV10": 3022, "rev-vdW-DF2": 2927, "PBEsol": 2931}, "with_anharmonicity_per_cm": 2889, "harmonic_with_D_per_cm": 2232, "normal_intensity_km_per_mol": {"r²SCAN+rVV10": 1.4, "rev-vdW-DF2": 1.5, "PBEsol": 0.0}, "in_plane_intensity_km_per_mol": {"PBEsol": 9.1}, "bond_Å": {"r²SCAN+rVV10": 1.097, "rev-vdW-DF2": 1.107, "PBEsol": 1.109}, "force_constant_eV_per_Å2": 28.6}, {"assignment": "antisymmetric C–H stretch of CH₂ on C and N", "at": "C75 C111", "modes": 2, "harmonic_per_cm": {"r²SCAN+rVV10": 3011, "rev-vdW-DF2": 2924, "PBEsol": 2928}, "range_per_cm": [3007, 3033], "with_anharmonicity_per_cm": 2876, "harmonic_with_D_per_cm": 2233, "normal_intensity_km_per_mol": {"r²SCAN+rVV10": 3.4, "rev-vdW-DF2": 2.0, "PBEsol": 3.6}, "in_plane_intensity_km_per_mol": {"PBEsol": 6.3}, "bond_Å": {"r²SCAN+rVV10": 1.098, "rev-vdW-DF2": 1.107, "PBEsol": 1.109}, "force_constant_eV_per_Å2": 28.4}, {"assignment": "symmetric C–H stretch of CH₃ on C", "at": "C74 C86 C98 C110", "modes": 4, "harmonic_per_cm": {"r²SCAN+rVV10": 3005, "rev-vdW-DF2": 2924, "PBEsol": 2930}, "range_per_cm": [2985, 3016], "with_anharmonicity_per_cm": 2875, "harmonic_with_D_per_cm": 2162, "normal_intensity_km_per_mol": {"r²SCAN+rVV10": 7.6, "rev-vdW-DF2": 16, "PBEsol": 14}, "in_plane_intensity_km_per_mol": {"PBEsol": 88}, "bond_Å": {"r²SCAN+rVV10": 1.094, "rev-vdW-DF2": 1.104, "PBEsol": 1.105}, "force_constant_eV_per_Å2": 29.4}, {"assignment": "antisymmetric C–H stretch of CH₃ on N", "at": "C101", "share_percent": 78, "modes": 1, "harmonic_per_cm": {"r²SCAN+rVV10": 2982, "rev-vdW-DF2": 2889, "PBEsol": 2909}, "with_anharmonicity_per_cm": 2850, "harmonic_with_D_per_cm": 2210, "normal_intensity_km_per_mol": {"r²SCAN+rVV10": 0.3, "rev-vdW-DF2": 0.4, "PBEsol": 0.4}, "in_plane_intensity_km_per_mol": {"PBEsol": 43}, "bond_Å": {"r²SCAN+rVV10": 1.101, "rev-vdW-DF2": 1.111, "PBEsol": 1.112}, "force_constant_eV_per_Å2": 27.4}, {"assignment": "symmetric C–H stretch of CH₃ on N", "at": "C77 C113", "share_percent": 79, "modes": 2, "harmonic_per_cm": {"r²SCAN+rVV10": 2981, "rev-vdW-DF2": 2893, "PBEsol": 2889}, "range_per_cm": [2976, 2985], "with_anharmonicity_per_cm": 2848, "harmonic_with_D_per_cm": 2138, "normal_intensity_km_per_mol": {"r²SCAN+rVV10": 25, "rev-vdW-DF2": 12, "PBEsol": 6.3}, "in_plane_intensity_km_per_mol": {"PBEsol": 110}, "bond_Å": {"r²SCAN+rVV10": 1.096, "rev-vdW-DF2": 1.106, "PBEsol": 1.108}, "force_constant_eV_per_Å2": 28.9}, {"assignment": "symmetric C–H stretch of CH₂ on C and N", "at": "C75 C111", "modes": 2, "harmonic_per_cm": {"r²SCAN+rVV10": 2971, "rev-vdW-DF2": 2881, "PBEsol": 2897}, "range_per_cm": [2963, 2983], "with_anharmonicity_per_cm": 2836, "harmonic_with_D_per_cm": 2160, "normal_intensity_km_per_mol": {"r²SCAN+rVV10": 11, "rev-vdW-DF2": 16, "PBEsol": 22}, "in_plane_intensity_km_per_mol": {"PBEsol": 27}, "bond_Å": {"r²SCAN+rVV10": 1.099, "rev-vdW-DF2": 1.109, "PBEsol": 1.11}, "force_constant_eV_per_Å2": 28.0}, {"assignment": "antisymmetric C–H stretch of CH₂ on C and N", "at": "C99", "modes": 1, "harmonic_per_cm": {"r²SCAN+rVV10": 2955, "rev-vdW-DF2": 2864, "PBEsol": 2886}, "with_anharmonicity_per_cm": 2819, "harmonic_with_D_per_cm": 2190, "normal_intensity_km_per_mol": {"r²SCAN+rVV10": 21, "rev-vdW-DF2": 33, "PBEsol": 21}, "in_plane_intensity_km_per_mol": {"PBEsol": 31}, "bond_Å": {"r²SCAN+rVV10": 1.102, "rev-vdW-DF2": 1.112, "PBEsol": 1.113}, "force_constant_eV_per_Å2": 27.1}, {"assignment": "C–H stretch of CH₃ on N", "at": "C89", "modes": 1, "harmonic_per_cm": {"r²SCAN+rVV10": 2955, "rev-vdW-DF2": 2870, "PBEsol": 2834}, "with_anharmonicity_per_cm": 2818, "harmonic_with_D_per_cm": 2182, "normal_intensity_km_per_mol": {"r²SCAN+rVV10": 2.2, "rev-vdW-DF2": 2.9, "PBEsol": 0.6}, "in_plane_intensity_km_per_mol": {"PBEsol": 410}, "bond_Å": {"r²SCAN+rVV10": 1.102, "rev-vdW-DF2": 1.111, "PBEsol": 1.115}, "force_constant_eV_per_Å2": 27.1}, {"assignment": "symmetric C–H stretch of CH₃ on N", "at": "C101", "modes": 1, "harmonic_per_cm": {"r²SCAN+rVV10": 2937, "rev-vdW-DF2": 2851, "PBEsol": 2865}, "with_anharmonicity_per_cm": 2805, "harmonic_with_D_per_cm": 2108, "normal_intensity_km_per_mol": {"r²SCAN+rVV10": 55, "rev-vdW-DF2": 36, "PBEsol": 40}, "in_plane_intensity_km_per_mol": {"PBEsol": 86}, "bond_Å": {"r²SCAN+rVV10": 1.101, "rev-vdW-DF2": 1.11, "PBEsol": 1.112}, "force_constant_eV_per_Å2": 27.6}, {"assignment": "symmetric C–H stretch of CH₂ on C and N", "at": "C99", "modes": 1, "harmonic_per_cm": {"r²SCAN+rVV10": 2928, "rev-vdW-DF2": 2839, "PBEsol": 2850}, "with_anharmonicity_per_cm": 2791, "harmonic_with_D_per_cm": 2130, "normal_intensity_km_per_mol": {"r²SCAN+rVV10": 19, "rev-vdW-DF2": 20, "PBEsol": 22}, "in_plane_intensity_km_per_mol": {"PBEsol": 46}, "bond_Å": {"r²SCAN+rVV10": 1.103, "rev-vdW-DF2": 1.113, "PBEsol": 1.115}, "force_constant_eV_per_Å2": 26.7}, {"assignment": "C–H stretch of CH₂ on C and N", "at": "C87", "modes": 1, "harmonic_per_cm": {"r²SCAN+rVV10": 2915, "rev-vdW-DF2": 2827, "PBEsol": 2822}, "with_anharmonicity_per_cm": 2782, "harmonic_with_D_per_cm": 2128, "normal_intensity_km_per_mol": {"r²SCAN+rVV10": 15, "rev-vdW-DF2": 15, "PBEsol": 1.4}, "in_plane_intensity_km_per_mol": {"PBEsol": 120}, "bond_Å": {"r²SCAN+rVV10": 1.104, "rev-vdW-DF2": 1.114, "PBEsol": 1.117}, "force_constant_eV_per_Å2": 26.4}, {"assignment": "C–H stretch of CH₃ on N", "at": "C89", "modes": 1, "harmonic_per_cm": {"r²SCAN+rVV10": 2897, "rev-vdW-DF2": 2812, "PBEsol": 2920}, "with_anharmonicity_per_cm": 2760, "harmonic_with_D_per_cm": 2086, "normal_intensity_km_per_mol": {"r²SCAN+rVV10": 2.4, "rev-vdW-DF2": 1.0, "PBEsol": 3.1}, "in_plane_intensity_km_per_mol": {"PBEsol": 72}, "bond_Å": {"r²SCAN+rVV10": 1.105, "rev-vdW-DF2": 1.114, "PBEsol": 1.109}, "force_constant_eV_per_Å2": 26.1}, {"assignment": "scissor of CH₂ on C and N", "at": "C87 C99 C111", "share_percent": 53, "mixed_with": "antisymmetric deformation of CH₃ on N (23%); antisymmetric deformation of CH₃ on C (19%)", "modes": 4, "harmonic_per_cm": {"r²SCAN+rVV10": 1475, "rev-vdW-DF2": 1431, "PBEsol": 1408}, "range_per_cm": [1452, 1501], "harmonic_with_D_per_cm": 1080, "normal_intensity_km_per_mol": {"r²SCAN+rVV10": 3.2, "rev-vdW-DF2": 2.8, "PBEsol": 5.2}, "in_plane_intensity_km_per_mol": {"PBEsol": 110}}, {"assignment": "antisymmetric deformation of CH₃ on N", "at": "C77 C89 C101 C113", "share_percent": 56, "mixed_with": "antisymmetric deformation of CH₃ on C (23%); scissor of CH₂ on C and N (13%)", "modes": 7, "harmonic_per_cm": {"r²SCAN+rVV10": 1472, "rev-vdW-DF2": 1428, "PBEsol": 1400}, "range_per_cm": [1447, 1494], "harmonic_with_D_per_cm": 1058, "normal_intensity_km_per_mol": {"r²SCAN+rVV10": 4.9, "rev-vdW-DF2": 5.6, "PBEsol": 3.8}, "in_plane_intensity_km_per_mol": {"PBEsol": 170}}, {"assignment": "antisymmetric deformation of CH₃ on C", "at": "C74 C86 C98 C110", "share_percent": 56, "mixed_with": "antisymmetric deformation of CH₃ on N (27%); scissor of CH₂ on C and N (11%)", "modes": 9, "harmonic_per_cm": {"r²SCAN+rVV10": 1468, "rev-vdW-DF2": 1424, "PBEsol": 1398}, "range_per_cm": [1454, 1488], "harmonic_with_D_per_cm": 1055, "normal_intensity_km_per_mol": {"r²SCAN+rVV10": 14, "rev-vdW-DF2": 11, "PBEsol": 11}, "in_plane_intensity_km_per_mol": {"PBEsol": 370}}, {"assignment": "umbrella of CH₃ on N", "at": "C77 C89 C101 C113", "modes": 4, "harmonic_per_cm": {"r²SCAN+rVV10": 1422, "rev-vdW-DF2": 1383, "PBEsol": 1359}, "range_per_cm": [1417, 1435], "normal_intensity_km_per_mol": {"r²SCAN+rVV10": 5.4, "rev-vdW-DF2": 5.0, "PBEsol": 6.2}, "in_plane_intensity_km_per_mol": {"PBEsol": 160}}, {"assignment": "umbrella of CH₃ on C", "at": "C74 C86 C98 C110", "share_percent": 69, "mixed_with": "wag of CH₂ on C and N (20%)", "modes": 4, "harmonic_per_cm": {"r²SCAN+rVV10": 1390, "rev-vdW-DF2": 1353, "PBEsol": 1333}, "range_per_cm": [1360, 1400], "normal_intensity_km_per_mol": {"r²SCAN+rVV10": 0.8, "rev-vdW-DF2": 1.5, "PBEsol": 1.0}, "in_plane_intensity_km_per_mol": {"PBEsol": 110}}, {"assignment": "wag of CH₂ on C and N", "at": "C75 C87 C99 C111", "share_percent": 58, "mixed_with": "umbrella of CH₃ on C (27%)", "modes": 4, "harmonic_per_cm": {"r²SCAN+rVV10": 1372, "rev-vdW-DF2": 1335, "PBEsol": 1315}, "range_per_cm": [1363, 1375], "normal_intensity_km_per_mol": {"r²SCAN+rVV10": 5.6, "rev-vdW-DF2": 4.4, "PBEsol": 9.5}, "in_plane_intensity_km_per_mol": {"PBEsol": 18}}, {"assignment": "twist of CH₂ on C and N", "at": "C75 C87 C99 C111", "share_percent": 70, "mixed_with": "rock of CH₃ on C (13%)", "modes": 4, "harmonic_per_cm": {"r²SCAN+rVV10": 1319, "rev-vdW-DF2": 1277, "PBEsol": 1257}, "range_per_cm": [1285, 1329], "normal_intensity_km_per_mol": {"r²SCAN+rVV10": 2.0, "rev-vdW-DF2": 1.8, "PBEsol": 4.4}, "in_plane_intensity_km_per_mol": {"PBEsol": 88}}, {"assignment": "N–C stretch of CH₃ on N", "at": "C89", "share_percent": 32, "mixed_with": "N–C stretch of CH₂ on C and N (18%)", "modes": 1, "harmonic_per_cm": {"r²SCAN+rVV10": 1207, "rev-vdW-DF2": 1175}, "normal_intensity_km_per_mol": {"r²SCAN+rVV10": 0.1, "rev-vdW-DF2": 0.2}, "bond_Å": {"r²SCAN+rVV10": 1.443, "rev-vdW-DF2": 1.447, "PBEsol": 1.443}, "force_constant_eV_per_Å2": 21.0}, {"assignment": "rock of CH₃ on N", "at": "C77 C89 C101 C113", "share_percent": 35, "mixed_with": "rock of CH₃ on C (17%); N–C stretch of CH₂ on C and N (10%)", "modes": 6, "harmonic_per_cm": {"r²SCAN+rVV10": 1170, "rev-vdW-DF2": 1137, "PBEsol": 1138}, "range_per_cm": [1139, 1232], "by_field_per_cm": {"normal": 1224, "in_plane": 1161}, "normal_intensity_km_per_mol": {"r²SCAN+rVV10": 38, "rev-vdW-DF2": 34, "PBEsol": 22}, "in_plane_intensity_km_per_mol": {"PBEsol": 370}}, {"assignment": "rock of CH₂ on C and N", "at": "C99", "share_percent": 23, "mixed_with": "rock of CH₃ on C (18%)", "modes": 1, "harmonic_per_cm": {"r²SCAN+rVV10": 1156, "rev-vdW-DF2": 1124}, "normal_intensity_km_per_mol": {"r²SCAN+rVV10": 0.5, "rev-vdW-DF2": 1.6}}, {"assignment": "N–C stretch of CH₃ on N", "at": "C101", "share_percent": 25, "mixed_with": "rock of CH₃ on N (20%); N–C stretch of CH₂ on C and N (15%)", "modes": 1, "harmonic_per_cm": {"r²SCAN+rVV10": 1131, "rev-vdW-DF2": 1101}, "normal_intensity_km_per_mol": {"r²SCAN+rVV10": 0.0, "rev-vdW-DF2": 0.0}, "bond_Å": {"r²SCAN+rVV10": 1.453, "rev-vdW-DF2": 1.457, "PBEsol": 1.448}, "force_constant_eV_per_Å2": 19.5}, {"assignment": "rock of CH₃ on N", "at": "C77 C89 C101 C113", "share_percent": 49, "modes": 4, "harmonic_per_cm": {"r²SCAN+rVV10": 1121, "rev-vdW-DF2": 1088, "PBEsol": 1076}, "range_per_cm": [1106, 1130], "harmonic_with_D_per_cm": 876, "normal_intensity_km_per_mol": {"r²SCAN+rVV10": 1.1, "rev-vdW-DF2": 1.3, "PBEsol": 2.6}, "in_plane_intensity_km_per_mol": {"PBEsol": 95}}, {"assignment": "C–C stretch of CH₃ on C", "at": "C110", "share_percent": 35, "mixed_with": "rock of CH₃ on N (16%)", "modes": 1, "harmonic_per_cm": {"r²SCAN+rVV10": 1105, "rev-vdW-DF2": 1076}, "normal_intensity_km_per_mol": {"r²SCAN+rVV10": 0.3, "rev-vdW-DF2": 0.0}, "bond_Å": {"r²SCAN+rVV10": 1.512, "rev-vdW-DF2": 1.518, "PBEsol": 1.509}, "force_constant_eV_per_Å2": 19.7}, {"assignment": "rock of CH₃ on C", "at": "C74 C86 C98 C110", "share_percent": 40, "mixed_with": "rock of CH₃ on N (20%); C–C stretch of CH₃ on C (12%)", "modes": 5, "harmonic_per_cm": {"r²SCAN+rVV10": 1063, "rev-vdW-DF2": 1037, "PBEsol": 1028}, "range_per_cm": [1056, 1092], "by_field_per_cm": {"normal": 1072, "in_plane": 1063}, "harmonic_with_D_per_cm": 852, "normal_intensity_km_per_mol": {"r²SCAN+rVV10": 9.4, "rev-vdW-DF2": 7.8, "PBEsol": 2.6}, "in_plane_intensity_km_per_mol": {"PBEsol": 100}}, {"assignment": "C–C stretch of CH₃ on C", "at": "C74 C98", "share_percent": 43, "mixed_with": "N–C stretch of CH₃ on N (24%)", "modes": 2, "harmonic_per_cm": {"r²SCAN+rVV10": 1046, "rev-vdW-DF2": 1021, "PBEsol": 1034}, "range_per_cm": [1043, 1052], "by_field_per_cm": {"normal": 1043, "in_plane": 1048}, "normal_intensity_km_per_mol": {"r²SCAN+rVV10": 30, "rev-vdW-DF2": 26, "PBEsol": 25}, "in_plane_intensity_km_per_mol": {"PBEsol": 9.2}, "bond_Å": {"r²SCAN+rVV10": 1.521, "rev-vdW-DF2": 1.527, "PBEsol": 1.519}, "force_constant_eV_per_Å2": 18.4}, {"assignment": "N–C stretch of CH₃ on N", "at": "C77 C89 C113", "share_percent": 51, "mixed_with": "C–C stretch of CH₃ on C (23%)", "modes": 3, "harmonic_per_cm": {"r²SCAN+rVV10": 997, "rev-vdW-DF2": 975, "PBEsol": 991}, "range_per_cm": [983, 1012], "normal_intensity_km_per_mol": {"r²SCAN+rVV10": 16, "rev-vdW-DF2": 14, "PBEsol": 8.8}, "in_plane_intensity_km_per_mol": {"PBEsol": 240}, "bond_Å": {"r²SCAN+rVV10": 1.471, "rev-vdW-DF2": 1.473, "PBEsol": 1.463}, "force_constant_eV_per_Å2": 17.8}, {"assignment": "rock of CH₃ on C", "at": "C98", "share_percent": 25, "mixed_with": "N–C stretch of CH₂ on C and N (24%); C–C stretch of CH₃ on C (17%)", "modes": 1, "harmonic_per_cm": {"r²SCAN+rVV10": 890, "rev-vdW-DF2": 866, "PBEsol": 866}, "harmonic_with_D_per_cm": 722, "normal_intensity_km_per_mol": {"r²SCAN+rVV10": 22, "rev-vdW-DF2": 21, "PBEsol": 4.9}, "in_plane_intensity_km_per_mol": {"PBEsol": 9.5}}, {"assignment": "C–C stretch of CH₃ on C", "at": "C86", "share_percent": 37, "mixed_with": "N–C stretch of CH₂ on C and N (22%)", "modes": 1, "harmonic_per_cm": {"r²SCAN+rVV10": 882, "rev-vdW-DF2": 857, "PBEsol": 869}, "harmonic_with_D_per_cm": 731, "normal_intensity_km_per_mol": {"r²SCAN+rVV10": 2.0, "rev-vdW-DF2": 2.8, "PBEsol": 14}, "in_plane_intensity_km_per_mol": {"PBEsol": 24}, "bond_Å": {"r²SCAN+rVV10": 1.527, "rev-vdW-DF2": 1.533, "PBEsol": 1.522}, "force_constant_eV_per_Å2": 16.9}, {"assignment": "N–C stretch of CH₂ on C and N", "at": "C75 C111", "share_percent": 48, "modes": 2, "harmonic_per_cm": {"r²SCAN+rVV10": 844, "rev-vdW-DF2": 819, "PBEsol": 834}, "range_per_cm": [843, 849], "harmonic_with_D_per_cm": 722, "normal_intensity_km_per_mol": {"r²SCAN+rVV10": 5.4, "rev-vdW-DF2": 4.6, "PBEsol": 3.6}, "in_plane_intensity_km_per_mol": {"PBEsol": 130}, "bond_Å": {"r²SCAN+rVV10": 1.49, "rev-vdW-DF2": 1.493, "PBEsol": 1.484}, "force_constant_eV_per_Å2": 14.5}, {"assignment": "rock of CH₂ on C and N", "at": "C75 C87 C99 C111", "share_percent": 45, "mixed_with": "rock of CH₃ on C (43%)", "modes": 4, "harmonic_per_cm": {"r²SCAN+rVV10": 788, "rev-vdW-DF2": 768, "PBEsol": 760}, "range_per_cm": [782, 803], "harmonic_with_D_per_cm": 586, "normal_intensity_km_per_mol": {"r²SCAN+rVV10": 0.8, "rev-vdW-DF2": 0.6, "PBEsol": 0.5}, "in_plane_intensity_km_per_mol": {"PBEsol": 21}}, {"assignment": "skeletal bend at N on two C, Ge and Hf", "at": "N76", "share_percent": 34, "mixed_with": "skeletal bend at Ge on three Ge and N (24%); rock of CH₃ on C (16%)", "modes": 1, "harmonic_per_cm": {"r²SCAN+rVV10": 562, "rev-vdW-DF2": 543, "PBEsol": 540}, "harmonic_with_D_per_cm": 493, "normal_intensity_km_per_mol": {"r²SCAN+rVV10": 0.0, "rev-vdW-DF2": 0.0, "PBEsol": 0.1}, "in_plane_intensity_km_per_mol": {"PBEsol": 120}}, {"assignment": "Ge–N stretch of N on two C and Ge", "at": "N88", "share_percent": 38, "modes": 1, "harmonic_per_cm": {"r²SCAN+rVV10": 557, "rev-vdW-DF2": 539, "PBEsol": 571}, "harmonic_with_D_per_cm": 488, "normal_intensity_km_per_mol": {"r²SCAN+rVV10": 2.3, "rev-vdW-DF2": 2.1, "PBEsol": 4.8}, "in_plane_intensity_km_per_mol": {"PBEsol": 63}, "bond_Å": {"r²SCAN+rVV10": 1.875, "rev-vdW-DF2": 1.889, "PBEsol": 1.88}, "force_constant_eV_per_Å2": 13.9}, {"assignment": "Hf–N stretch of N on two C and Hf", "at": "N100", "share_percent": 34, "modes": 1, "harmonic_per_cm": {"r²SCAN+rVV10": 534, "rev-vdW-DF2": 514, "PBEsol": 517}, "harmonic_with_D_per_cm": 476, "normal_intensity_km_per_mol": {"r²SCAN+rVV10": 5.5, "rev-vdW-DF2": 4.4, "PBEsol": 4.4}, "in_plane_intensity_km_per_mol": {"PBEsol": 2.1}, "bond_Å": {"r²SCAN+rVV10": 2.019, "rev-vdW-DF2": 2.035, "PBEsol": 2.026}, "force_constant_eV_per_Å2": 16.9}, {"assignment": "skeletal bend at N on two C, Ge and Hf", "at": "N76 N112", "share_percent": 30, "mixed_with": "Ge–N stretch of N on two C, Ge and Hf (20%); skeletal bend at Hf on two Ge and three N (15%)", "modes": 3, "harmonic_per_cm": {"r²SCAN+rVV10": 472, "rev-vdW-DF2": 446, "PBEsol": 442}, "range_per_cm": [452, 492], "by_field_per_cm": {"normal": 467, "in_plane": 472}, "harmonic_with_D_per_cm": 426, "normal_intensity_km_per_mol": {"r²SCAN+rVV10": 9.7, "rev-vdW-DF2": 7.6, "PBEsol": 7.8}, "in_plane_intensity_km_per_mol": {"PBEsol": 250}}, {"assignment": "skeletal bend at N on two C and Ge", "at": "N88", "share_percent": 35, "mixed_with": "skeletal bend at Ge on three Ge and N (21%)", "modes": 1, "harmonic_per_cm": {"r²SCAN+rVV10": 409, "rev-vdW-DF2": 394, "PBEsol": 352}, "harmonic_with_D_per_cm": 364, "normal_intensity_km_per_mol": {"r²SCAN+rVV10": 0.3, "rev-vdW-DF2": 0.3, "PBEsol": 0.0}, "in_plane_intensity_km_per_mol": {"PBEsol": 36}}, {"assignment": "rock of CH₃ on C", "at": "C98", "share_percent": 29, "mixed_with": "skeletal bend at N on two C and Hf (25%); skeletal bend at Hf on two Ge and three N (18%)", "modes": 1, "harmonic_per_cm": {"r²SCAN+rVV10": 405, "rev-vdW-DF2": 391, "PBEsol": 389}, "harmonic_with_D_per_cm": 358, "normal_intensity_km_per_mol": {"r²SCAN+rVV10": 5.2, "rev-vdW-DF2": 5.2, "PBEsol": 4.5}, "in_plane_intensity_km_per_mol": {"PBEsol": 89}}, {"assignment": "skeletal bend at N on two C, Ge and Hf", "at": "N112", "share_percent": 24, "mixed_with": "skeletal bend at Ge on three Ge and N (22%); skeletal bend at CH₂ on C and N (19%)", "modes": 1, "harmonic_per_cm": {"r²SCAN+rVV10": 399, "rev-vdW-DF2": 381, "PBEsol": 382}, "harmonic_with_D_per_cm": 351, "normal_intensity_km_per_mol": {"r²SCAN+rVV10": 0.0, "rev-vdW-DF2": 0.1, "PBEsol": 0.4}, "in_plane_intensity_km_per_mol": {"PBEsol": 28}}, {"assignment": "torsion of CH₃ on N", "at": "C77 C113", "share_percent": 38, "modes": 4, "harmonic_per_cm": {"r²SCAN+rVV10": 325, "rev-vdW-DF2": 309, "PBEsol": 307}, "range_per_cm": [304, 362], "normal_intensity_km_per_mol": {"r²SCAN+rVV10": 1.8, "rev-vdW-DF2": 1.7, "PBEsol": 1.6}, "in_plane_intensity_km_per_mol": {"PBEsol": 97}}, {"assignment": "Ge–N stretch of N on two C and Ge", "at": "N88", "share_percent": 32, "mixed_with": "motion of the slab's own bonds (31%)", "modes": 1, "harmonic_per_cm": {"r²SCAN+rVV10": 324, "rev-vdW-DF2": 312}, "harmonic_with_D_per_cm": 281, "normal_intensity_km_per_mol": {"r²SCAN+rVV10": 0.9, "rev-vdW-DF2": 1.2}, "bond_Å": {"r²SCAN+rVV10": 1.875, "rev-vdW-DF2": 1.889, "PBEsol": 1.88}, "force_constant_eV_per_Å2": 13.9}, {"assignment": "skeletal bend at Ge on three Ge and N", "at": "Ge49", "share_percent": 26, "modes": 1, "harmonic_per_cm": {"r²SCAN+rVV10": 320, "rev-vdW-DF2": 304, "PBEsol": 303}, "harmonic_with_D_per_cm": 288, "normal_intensity_km_per_mol": {"r²SCAN+rVV10": 0.5, "rev-vdW-DF2": 0.3, "PBEsol": 0.1}, "in_plane_intensity_km_per_mol": {"PBEsol": 64}}], "agreement": "rev-vdW-DF2's wavenumbers lie a mean 3.1% below r²SCAN+rVV10's, and it agrees on the order of 186 of 186 pairs of bands 20 to 200 cm⁻¹ apart. PBEsol's wavenumbers lie a mean 3.3% below r²SCAN+rVV10's, and it agrees on the order of 147 of 155 pairs of bands 20 to 200 cm⁻¹ apart.", "positions_Å": "Ge49 6.09 5.13 13.80; Ge51 5.14 0.54 13.82; Ge52 7.96 3.34 14.19; Ge53 10.76 6.25 14.11; Ge56 3.43 2.40 14.20; Hf73 5.83 2.85 15.71; C74 5.94 7.35 16.59; C75 6.10 5.84 16.65; N76 5.27 5.08 15.67; C77 3.89 5.58 15.69; H78 6.06 7.72 15.57; H79 4.97 7.67 16.97; H80 6.72 7.81 17.20; H81 5.84 5.48 17.66; H82 7.15 5.56 16.49; H83 3.24 4.95 15.08; H84 3.50 5.57 16.72; H85 3.82 6.61 15.32; C86 10.08 6.15 17.78; C87 11.32 6.46 16.93; N88 11.47 5.65 15.74; C89 11.67 4.24 15.98; H90 10.10 5.11 18.14; H91 9.18 6.29 17.18; H92 10.03 6.81 18.65; H93 11.29 7.51 16.63; H94 12.22 6.35 17.56; H95 12.45 4.09 16.74; H96 12.01 3.74 15.07; H97 10.77 3.70 16.32; C98 4.04 2.99 18.36; C99 5.48 2.68 18.75; N100 6.41 2.90 17.65; C101 7.77 3.07 18.12; H102 3.73 2.48 17.44; H103 3.91 4.06 18.21; H104 3.35 2.67 19.14; H105 5.77 3.33 19.59; H106 5.56 1.64 19.13; H107 8.45 3.26 17.28; H108 8.13 2.17 18.65; H109 7.84 3.92 18.82; C110 8.09 0.15 15.84; C111 6.70 -0.26 16.28; N112 5.56 0.56 15.80; C113 4.37 0.03 16.50; H114 8.80 -0.56 16.27; H115 8.36 1.15 16.18; H116 8.21 0.11 14.76; H117 6.65 -0.24 17.38; H118 6.52 -1.30 15.98; H119 4.47 0.19 17.58; H120 4.27 -1.05 16.32; H121 3.45 0.52 16.15"}, "difference_spectrum": {"about": "r²SCAN+rVV10's harmonic spectrum of the moving groups alone, after the step less before, for a field along the normal, with Gaussian lines 20 cm⁻¹ wide at half height. These are its largest peaks above 950 cm⁻¹ that come from the bands given, each as the km/mol of one line of the same height. A band that only shifts makes a loss beside a gain, though one of the two can be too low or too weak to be listed. Gases aren't included. Nor are any groups that were held, whose intensities can change by as much or more, as an adsorbate screens or turns them.", "peaks": [{"per_cm": 3080, "gain": 30, "mostly": "antisymmetric C–H stretch of CH₃ on C"}, {"per_cm": 3045, "gain": 13, "mostly": "antisymmetric C–H stretch of CH₃ on N"}, {"per_cm": 2980, "gain": 28, "mostly": "symmetric C–H stretch of CH₃ on N"}, {"per_cm": 2935, "gain": 69, "mostly": "symmetric C–H stretch of CH₃ on N"}, {"per_cm": 1464, "gain": 12, "mostly": "antisymmetric deformation of CH₃ on N"}, {"per_cm": 1423, "gain": 3.9, "mostly": "umbrella of CH₃ on N"}, {"per_cm": 1371, "gain": 5.5, "mostly": "wag of CH₂ on C and N"}, {"per_cm": 1231, "gain": 33, "mostly": "rock of CH₃ on N"}, {"per_cm": 1161, "gain": 1.7, "mostly": "rock of CH₃ on N"}, {"per_cm": 1077, "gain": 6.3, "mostly": "rock of CH₃ on C"}, {"per_cm": 1043, "gain": 30, "mostly": "C–C stretch of CH₃ on C"}, {"per_cm": 999, "gain": 14, "mostly": "N–C stretch of CH₃ on N"}]}, "notes": ["In PBEsol's structure after the step, bonds point up to 48° away from their directions in r²SCAN+rVV10's (most of all C89–H95), so the two methods' values are for different conformers.", "No bands were calculated before the step, where the reacting site has only bare atoms."], "run_times": ["r²SCAN+rVV10 relaxation in VASP, after a rough warm-up in PBEsol (121 atoms): 3,121 s on 32 vCPUs (AMD EPYC).", "r²SCAN+rVV10 force constants and dipole derivatives by finite differences in VASP, after a rough warm-up in PBEsol, 14 runs (121 atoms): 5,758 to 13,055 s each on 32 vCPUs (AMD EPYC, Intel Xeon).", "r²SCAN+rVV10 forces in two fields along the normal in VASP, after a rough warm-up in PBEsol (121 atoms): 1,560 s on 32 vCPUs (AMD EPYC).", "rev-vdW-DF2 relaxation in VASP, after a rough warm-up in PBEsol (121 atoms): 3,173 s on 16 vCPUs (AMD EPYC).", "rev-vdW-DF2 force constants and dipole derivatives by finite differences in VASP, after a rough warm-up in PBEsol, 7 runs (121 atoms): 10,794 to 18,878 s each on 16 vCPUs (AMD EPYC, Intel Xeon).", "rev-vdW-DF2 forces in two fields along the normal in VASP, after a rough warm-up in PBEsol (121 atoms): 1,287 s on 16 vCPUs (AMD EPYC).", "PBEsol relaxation in VASP, after a rough warm-up in PBEsol (121 atoms): 5,733 s on 16 vCPUs (Intel Xeon).", "PBEsol force constants and dipole derivatives by finite differences in VASP, after a rough warm-up in PBEsol, 7 runs (121 atoms): 6,685 to 11,206 s each on 16 vCPUs (AMD EPYC, Intel Xeon).", "PBEsol Born charges by perturbation theory in VASP, after a rough warm-up in PBEsol (121 atoms): 2,916 s on 16 vCPUs (AMD EPYC).", "PBEsol forces in two fields along the normal in VASP, after a rough warm-up in PBEsol (121 atoms): 1,359 s on 16 vCPUs (AMD EPYC)."]}